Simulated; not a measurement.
{"guest": "Zr", "face": "ε-TaN(10-11)", "about": "Zr in place of Ta, from the face inwards. That bears on whether it gathers at the face of a growing film of TaN, or is buried in it. The face was cut from the crystal with a = 5.21, c = 2.91 Å, with N outermost.", "method": "Plane-wave PAW DFT in VASP 6.6.1, with its usual datasets at 450 eV. rev-vdW-DF2 made the structures, from the proposals of the learned potential PET-MAD. RPBE, BEEF-vdW and r²SCAN+rVV10 are single points on those, with all lengths scaled to each one's own lattice. The face is an ideal one, in a small cell with no other defect, and energies are electronic unless they say otherwise. The slab is Ta45N45, 11.6 Å thick with its lowest 33 atoms held, in a cell of 0.84 nm² by 25.2 Å. Its k-mesh is 2×2 shifted for structures and 4×4 shifted for energies, which are extrapolated from a Gaussian smearing of 0.2 eV, and have a dipole correction. The slab's runs have no spin, and each state was tested for a magnet from one start in rev-vdW-DF2. Against rev-vdW-DF2's, lengths are +0.8% in RPBE, +0.4% in BEEF-vdW, -0.2% in r²SCAN+rVV10. The guest is counted from solid Zr, and the atom that it replaces from solid Ta, which needn't be in equilibrium with this compound.", "search": "One Ta atom was replaced in each of 4 of its planes, which belong to 2 unlike sublattices. Energies are compared within each. At each site, PET-MAD relaxed 32 starts up to 1.5 Å off the site, and DFT the lowest one or two that stayed within 2.4 Å of it and left the other atoms on theirs. Any structure in which whole planes of the film had slid was set aside, even if lower, since these values are for the unfaulted film. The guest may be lower between the atoms, on top of the face, or where a neighbour has filled the site, none of which is sought here, and nor is any barrier.", "known_errors": ["Our check against measurements, mostly quoted ones, had only lone atoms in pure metals, with no halogen and only two on a lattice site. It added the interstitials' zero-point energies. For the deepest H's energy against the enthalpy of solution in the bulk, in 14 cases (H), rev-vdW-DF2 was off by a mean 0.11 eV (24% of their mean size), and by 21% in the changes between them, which met our mark. The first figure is 42% in RPBE, 52% in BEEF-vdW and 23% in r²SCAN+rVV10. For the face's state against the deepest, beside the enthalpy of segregation, in 15 cases (C, S, Si and H), rev-vdW-DF2 was off by a mean 0.29 eV (23% of their mean size), and by 56% in the changes between them, which missed our mark. The first figure is 25% in RPBE, 25% in BEEF-vdW and 30% in r²SCAN+rVV10. Those on a lattice site were off by 0.70 eV (50%) and 0.75 eV (79%), against measurements that we had marked beforehand as weak.", "In random samples, the differences between a case's states and tops moved by a mean 0.01 eV (1% of their mean size) and at most 0.10 eV, in 174 cases, with two more k-points each way in rev-vdW-DF2. Lone atoms' formation energies then moved by a mean 0.01 eV (1% of their mean size) and at most 0.14 eV, in 171 cases. The Bader charges' grid wasn't tested.", "Our DFT code, a second code with its own datasets, differed on the energies between states and tops by a mean 0.02 eV (1% of their mean size) and at most 0.14 eV, in 122 cases, and in r²SCAN+rVV10 by a mean 0.02 eV (1% of their mean size) and at most 0.15 eV, in 122 cases. It didn't repeat the formation energies.", "On lattice sites, a larger slab moved those differences in rev-vdW-DF2 by a mean 0.11 eV (13% of their mean size) and at most 0.53 eV, in 18 cases, and the formation energies by a mean 0.09 eV (5% of their mean size) and at most 0.59 eV, in 20 cases.", "Between the atoms, a larger slab moved those differences in rev-vdW-DF2 by a mean 0.08 eV (4% of their mean size) and at most 0.37 eV, in 9 cases, and the formation energies by a mean 0.05 eV (4% of their mean size) and at most 0.20 eV, in 9 cases.", "With three times the starts, on the same potential, 1 of 119 states and 1 of 15 tops were new or over 0.05 eV lower."], "sites": [{"site_under_the_outermost_atoms_Å": 0.6, "sublattice": "A", "the_guest_lies": "in the site", "formation_energy_eV": {"rev-vdW-DF2": -1.5, "RPBE": -1.43, "BEEF-vdW": -1.49, "r²SCAN+rVV10": -1.58, "range": "0.15 eV, 10% of their mean size", "signs": "agree"}, "energy_over_that_at_3.7_Å_eV": {"rev-vdW-DF2": -0.4, "RPBE": -0.34, "BEEF-vdW": -0.37, "r²SCAN+rVV10": -0.43, "range": "0.09 eV, 23% of their mean size", "signs": "agree"}, "in_rev-vdW-DF2": {"move_off_the_site_Å": 0.18, "height_over_the_clean_face's_outermost_atoms_Å": -0.39, "nearest_neighbours_Å": {"N": [2.06, 2.2, 2.24, 2.26], "Ta": [2.95, 3.02, 3.09, 3.24, 3.37, 3.44]}, "bader_charge_e": 1.71, "largest_move_of_a_film_atom_Å": 0.09, "it_and_its_neighbours_Å": "Zr 0.00 0.00 -0.39; N 0.20 2.01 0.01; N -0.70 0.74 -2.33; N -1.69 -1.39 -0.87; N 1.00 -1.45 -1.80; Ta -0.88 -1.34 -2.87; Ta -1.37 2.56 -1.23; Ta 2.94 -0.41 -1.24; Ta 1.85 2.61 -0.90; Ta 1.00 1.38 -3.30; Ta -3.38 -0.33 -0.90"}}, {"site_under_the_outermost_atoms_Å": 0.9, "sublattice": "B", "the_guest_lies": "in the site", "formation_energy_eV": {"rev-vdW-DF2": -1.06, "RPBE": -1.02, "BEEF-vdW": -1.06, "r²SCAN+rVV10": -1.11, "range": "0.09 eV, 8% of their mean size", "signs": "agree"}, "energy_over_that_at_3.3_Å_eV": {"rev-vdW-DF2": -0.46, "RPBE": -0.47, "BEEF-vdW": -0.47, "r²SCAN+rVV10": -0.52, "range": "0.06 eV, 12% of their mean size", "signs": "agree"}, "in_rev-vdW-DF2": {"move_off_the_site_Å": 0.15, "height_over_the_clean_face's_outermost_atoms_Å": -0.74, "nearest_neighbours_Å": {"N": [2.11, 2.12, 2.16], "Ta": [2.99, 3.2, 3.26, 3.26, 3.39, 3.42, 3.43, 3.44]}, "bader_charge_e": 1.67, "largest_move_of_a_film_atom_Å": 0.17, "it_and_its_neighbours_Å": "Zr 0.00 0.00 -0.74; N -1.78 -0.78 0.08; N 1.82 -1.09 -0.80; N 0.07 1.86 -1.84; Ta -0.82 -1.27 -3.31; Ta -1.82 -2.63 -0.55; Ta -3.22 -0.11 -1.21; Ta 1.07 -3.04 -1.22; Ta -1.81 1.90 -2.89; Ta -0.90 3.30 -0.57; Ta 3.41 0.34 -0.57; Ta 2.48 -1.05 -2.88"}}, {"site_under_the_outermost_atoms_Å": 3.3, "sublattice": "B", "the_guest_lies": "in the site", "formation_energy_eV": {"rev-vdW-DF2": -0.6, "RPBE": -0.55, "BEEF-vdW": -0.58, "r²SCAN+rVV10": -0.59, "range": "0.05 eV, 9% of their mean size", "signs": "agree"}, "in_rev-vdW-DF2": {"move_off_the_site_Å": 0.01, "height_over_the_clean_face's_outermost_atoms_Å": -3.3, "nearest_neighbours_Å": {"N": [2.11, 2.11, 2.12], "Ta": [2.9, 2.95, 3.23, 3.34, 3.34, 3.34, 3.34, 3.35, 3.35, 3.35, 3.35, 3.35, 3.36, 3.39]}, "bader_charge_e": 1.54, "largest_move_of_a_film_atom_Å": 0.08, "it_and_its_neighbours_Å": "Zr 0.00 0.00 -3.30; N 1.74 -1.20 -3.30; N -0.01 1.86 -4.30; N -1.75 -0.67 -2.31; Ta 0.84 1.24 -0.83; Ta -0.91 -1.31 -5.78; Ta -0.99 -1.35 -0.54; Ta 0.98 -3.17 -3.69; Ta 3.30 0.21 -2.89; Ta 2.42 -1.09 -5.34; Ta 1.87 2.74 -3.70; Ta 1.91 -1.79 -1.22; Ta -3.32 -0.22 -3.69; Ta -0.99 3.17 -2.89; Ta 0.98 1.44 -6.17; Ta -1.89 1.88 -5.34; Ta -1.90 -2.74 -2.88; Ta -2.40 1.16 -1.21"}}, {"site_under_the_outermost_atoms_Å": 3.7, "sublattice": "A", "the_guest_lies": "in the site", "formation_energy_eV": {"rev-vdW-DF2": -1.09, "RPBE": -1.08, "BEEF-vdW": -1.12, "r²SCAN+rVV10": -1.16, "range": "0.08 eV, 7% of their mean size", "signs": "agree"}, "in_rev-vdW-DF2": {"move_off_the_site_Å": 0.02, "height_over_the_clean_face's_outermost_atoms_Å": -3.68, "nearest_neighbours_Å": {"N": [2.2, 2.2, 2.22, 2.22, 2.23, 2.23], "Ta": [2.94, 2.99, 3.02, 3.02, 3.02, 3.33, 3.34, 3.35, 3.36, 3.36, 3.36]}, "bader_charge_e": 1.87, "largest_move_of_a_film_atom_Å": 0.09, "it_and_its_neighbours_Å": "Zr 0.00 0.00 -3.68; N 1.66 -0.44 -2.31; N 0.73 2.04 -3.28; N -1.92 -0.94 -4.28; N 0.74 -1.77 -4.81; N -1.01 0.35 -1.73; N -0.20 0.71 -5.79; Ta -0.90 -1.31 -6.16; Ta 0.93 1.39 -1.20; Ta 1.43 -2.53 -2.88; Ta -2.88 0.43 -2.87; Ta 1.43 2.09 -5.34; Ta -0.97 3.17 -3.30; Ta -1.87 -2.74 -3.31; Ta 3.32 0.22 -3.30; Ta -1.05 -1.52 -0.88; Ta 2.41 -1.09 -5.76; Ta -1.88 1.86 -5.76"}}], "run_times": ["rev-vdW-DF2 single points on a crystal at several volumes in VASP, 3 runs (1 to 6 atoms): 289 to 472 s each on 16 vCPUs (AMD EPYC, Intel Xeon).", "RPBE single points on a crystal at several volumes in VASP, 3 runs (1 to 6 atoms): 25 to 100 s each on 16 vCPUs (AMD EPYC, Intel Xeon).", "BEEF-vdW single points on a crystal at several volumes in VASP, 3 runs (1 to 6 atoms): 356 to 478 s each on 16 vCPUs (AMD EPYC, Intel Xeon).", "r²SCAN+rVV10 single points on a crystal at several volumes in VASP, 3 runs (1 to 6 atoms): 97 to 345 s each on 16 vCPUs (AMD EPYC, Intel Xeon).", "a search with the learned potential PET-MAD, 5 runs (90 atoms): 69 to 113 s each on 16 vCPUs (AMD EPYC).", "rev-vdW-DF2 relaxation of a slab in VASP, with the learned potential PET-MAD choosing the steps, 7 runs (90 atoms): 608 to 1,091 s each on 16 vCPUs (AMD EPYC, Intel Xeon).", "rev-vdW-DF2 single point on a slab in VASP, with Bader's charges by critic2, 5 runs (90 atoms): 1,086 to 1,415 s each on 16 vCPUs (AMD EPYC, Intel Xeon).", "RPBE, BEEF-vdW and r²SCAN+rVV10 single points on a slab in VASP, 5 runs (90 atoms): 2,915 to 6,555 s each on 16 vCPUs (AMD EPYC, Intel Xeon).", "rev-vdW-DF2 test for spin in VASP, 5 runs (90 atoms): 1,103 to 10,441 s each on 16 vCPUs (AMD EPYC, Intel Xeon)."]}